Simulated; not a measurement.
{"formula": "LiCu(SO4)F", "space_group": "C2/c", "property": "relaxed structure and formation energy", "method": {"name": "r²SCAN+U (U = 3 eV on Cu)", "program": "dft", "known_error": "On oxides, oxysalts and halides of mono- and divalent Cu in our tests, each left out of the fit of its elements' energies, it missed measured formation enthalpies by 0.02 eV per atom on average. Its competing phases and elements may have used one too. Put on one zero, their energies agreed within 0.13 meV per atom in nine of ten, but about one magnetic run in fifty ended in another state."}, "notes": ["A learned potential took the relaxation's first steps, and DFT finished it. No distortion of lower symmetry was looked for, except any that an order of spins or orbitals brings, so the crystal may be unstable against one.", "The hull is built from a list of measured and predicted phases of these elements, in the same method. Most of those were relaxed by a learned potential and then loosely by DFT, which in a few left the potential's cell as it was.", "The energies of the metals with a U, and of O₂, F₂ and Cl₂, each have a shift that is fitted to measured formation enthalpies.", "A label such as O1 counts that element's sites, in the structure's order.", "The formation energy is relative to bcc Li, Cu's fitted energy, orthorhombic S₈, O₂'s fitted energy and F₂'s fitted energy.", "Our list of phases has no other structure of this formula, so none was compared.", "Its gap is called direct or indirect in the zone of the magnetic cell, which is twice as large as the crystal's primitive cell and folds its bands.", "In our tests on ten oxides and oxychlorides of divalent Cu, the gap in r²SCAN with a U missed measured ones by 0.4 eV on average, and was from 1.0 too narrow to 0.4 too wide.", "r²SCAN+U can choose the wrong magnetic order, or give one to a crystal that really has none."], "caution": "Some of these results are doubtful; see the notes after them.", "values": {"formation_energy_eV_per_atom": -1.788, "energy_above_hull_meV_per_atom": 4, "band_gap_eV": 2.61, "gap_is_direct": false, "least_direct_gap_eV": 2.64, "density_g_per_cm3": 3.53, "volume_Å3_per_atom": 10.9, "magnetic_order": "antiferromagnetic", "kind_of_order_is_decided_in_this_method": true, "net_moment_μB_per_formula_unit": 0.0, "dimensions_of_bonding": 3, "is_polar": false, "nearest_neighbours_Å": {"S–O": 1.45, "Li–F": 1.89, "Cu–F": 1.9}, "neighbours": {"Li": "2 F at 1.89 and 2.15 Å and 4 O at 2.06 to 2.34 Å", "Cu": "2 F at 1.90 and 2.33 Å and 4 O (1 at 1.95, 2 at 1.96 and 1 at 2.66 Å)", "S": "4 O (1 at 1.45 and 3 at 1.49 Å)", "O1": "1 S at 1.45 Å and 2 Li at 2.06 and 2.34 Å", "O2 and O4": "1 S at 1.49 Å, 1 Cu at 1.96 Å (S–O–Cu 134 to 135°) and 1 Li at 2.21 to 2.22 Å", "O3": "1 S at 1.49 Å and 2 Cu at 1.95 and 2.66 Å", "F": "2 Li at 1.89 and 2.15 Å and 2 Cu at 1.90 and 2.33 Å"}, "shortest_distances_of_other_pairs_Å": {"Li–Li": 3.09, "Li–Cu": 3.13, "Cu–Cu": 3.21}, "lowest_mixture_of_other_formulas": [{"formula": "CuSO4", "space_group": "Pnma", "share_of_atoms": 0.75, "formation_energy_eV_per_atom": -1.33, "structure_is_from": "the Materials Project"}, {"formula": "LiF", "space_group": "Fm-3m", "share_of_atoms": 0.25, "formation_energy_eV_per_atom": -3.182, "structure_is_from": "the Materials Project"}], "energy_above_that_mixture_meV_per_atom": 4}, "structure": {"cell": {"a": 12.799, "b": 6.118, "c": 10.041, "beta": 117.46}, "sites": [["Li", "8f", 0.0452, 0.2329, 0.495], ["Cu", "8f", 0.1413, 0.1002, 0.8319], ["S", "8f", 0.1711, 0.4109, 0.2936], ["O", "8f", 0.0847, 0.4482, 0.1385], ["O", "8f", 0.1401, 0.2179, 0.3583], ["O", "8f", 0.1778, 0.4042, 0.8934], ["O", "8f", 0.209, 0.1246, 0.6931], ["F", "8f", 0.0261, 0.089, 0.9006]], "relaxed_in": "r²SCAN+U (U = 3 eV on Cu)", "before_relaxation": {"source": "a calculated one from the Materials Project", "space_group": "C2/c", "cell": {"a": 13.036, "b": 6.161, "c": 10.189, "beta": 116.3}, "sites": [["Li", "8f", 0.0443, 0.2405, 0.494], ["Cu", "8f", 0.1426, 0.102, 0.8331], ["S", "8f", 0.171, 0.4096, 0.2928], ["O", "8f", 0.0857, 0.4476, 0.1423], ["O", "8f", 0.1413, 0.2169, 0.3592], ["O", "8f", 0.1778, 0.4066, 0.8928], ["O", "8f", 0.2118, 0.1259, 0.6973], ["F", "8f", 0.0261, 0.0925, 0.8996]]}}, "notes_on_the_results": {"notes": ["The relaxed crystal is itself among the listed phases, one from the Materials Project, and the Materials Project or the COD lists a sample in its space group.", "Occupations of the d shells' natural orbitals, out of 1 for each spin, with U = 3 eV on Cu: Cu, majority 1.00 × 2, 0.99 × 3 and minority 1.00 × 2, 0.99 × 2, 0.26.", "The electrons with a U may settle in several states, and this is the lowest that a search found in this cell."]}, "run_times": {"relaxation_and_ground_state": ["The learned potential PET-MAD, first guess at the structure, which DFT may not use (32 atoms): 20 s on 4 vCPUs (AMD EPYC).", "r²SCAN+U single point, 21 runs (spin-polarised): from 10 s (32 atoms, 36 k-points, light settings) to 2.9 min (64 atoms, 60 k-points) on 16 vCPUs (AMD EPYC), summing to 10 min.", "r²SCAN+U single point (32 atoms, 30 k-points, light settings): 15 s on 4 vCPUs (AMD EPYC).", "r²SCAN+U search for the lowest filling of the orbitals (32 atoms, 12 k-points, spin-polarised, light settings): 6.3 min on 4 vCPUs (AMD EPYC).", "r²SCAN+U search for the lowest filling of the orbitals (64 atoms, 6 k-points, spin-polarised, light settings): 32 s on 16 vCPUs (AMD EPYC).", "r²SCAN+U relaxation (32 atoms, 30 k-points, spin-polarised, 8 steps): 30 s on 16 vCPUs (AMD EPYC).", "r²SCAN+U single point with band energies, 2 runs (64 atoms, 60 k-points, spin-polarised): 5.0 min (bands at 81 k-points) and 5.4 min (bands at 44 k-points) on 16 vCPUs (AMD EPYC).", "Together these used 6.2 vCPU-hours."]}}